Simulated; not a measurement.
{"formula": "OsTe2", "space_group": "Pnnm", "property": "point defect", "of": {"defect": "Se on Te's site"}, "method": {"name": "HSE06 supercell at one k-point, with the atoms held where r²SCAN left them after a search in PBEsol, and corrected for its size", "program": "VASP 6.6.1, with our DFT code for the band gap and the permittivities, and pydefect 0.10.1 for the correction"}, "notes": ["Charges from +2 to −2 were calculated, in a supercell of 48 atoms whose images lie 10.6 Å apart. There, at one mean-value k-point, away from Γ, VASP relaxed 15 defect structures with PBEsol, and then, with r²SCAN, the best at each charge that the defect held. A relaxation stops, often at its first step in the second functional, once it is predicted to gain under 4 meV more in the first or 8 meV in the second, and that gain is counted. One that runs out of steps may have up to 50 meV left. The size correction (after Kumagai and Oba) uses a static permittivity of 18 to 27 by axis.", "An electron that might trap itself beside it wasn't sought. Only the nearest neighbours are listed, so longer bonds may be left out."], "caution": "The crystal's structure or ground state is in some doubt; see the notes after the results.", "values": {"host_band_gap_eV": 1.12, "stable_charges": [0], "transition_levels": []}, "structure": {"cell": {"a": 5.32, "b": 6.436, "c": 4.072}, "sites": [["Os", "2a", 0, 0, 0], ["Te", "4g", 0.2224, 0.367, 0]], "relaxed_in": "r²SCAN", "starting_structure": "a calculated one from the Materials Cloud three-dimensional crystals database, as copied in the data set Massive Atomic Diversity"}, "ground_state": {"method": "r²SCAN", "program": "our DFT code", "energy_above_hull_meV_per_atom": 0, "magnetic_order": "none"}, "notes_on_the_results": {"notes": ["VASP then ran HSE06 on two of the defect's structures and on the perfect cell, with the atoms held. Those are the states that were stable in r²SCAN or might become so, and the hybrid hasn't tested any other charge. The valence-band top is the perfect cell's highest level, moved by r²SCAN's step from its k-point to the true top, and the gap of 1.1 eV is HSE06's by our DFT code. These values leave out spin–orbit coupling, which narrows the ground state's gap by 0.03 eV.", "The defect is neutral at every Fermi level, with no level found in the gap. No positive state was found to be stable in the gap (though the crossing (+1/0) lies only 0.30 eV inside the valence band). No negative state was found to be stable in the gap.", "Counting from the valence-band top, the study from r²SCAN's energies, in the same gap, has no level in the gap.", "At a charge of 0, it has 3 Os at 2.59 Å and 1 Te at 2.90 Å, where Te had 3 Os at 2.65 Å and 1 Te at 2.92 Å.", "The remaining notes are on the crystal's structure and ground state.", "Without spin–orbit coupling, a narrow gap in r²SCAN of a compound of Sb, Te, Hg or Tl can be too wide as well as too narrow."], "on_the_method": {"known_error": "This sort of defect wasn't checked systematically, but donors' levels deeper than 0.1 eV were 0.3 eV from measured ones on average, and anion vacancies' 0.5 eV."}}, "run_times": {"this_property": ["Our DFT code, r²SCAN single point (6 atoms, 72 k-points): 5 s on 4 vCPUs (AMD EPYC).", "Our DFT code, HSE06 single point with band energies (6 atoms, 128 k-points, bands at 6 k-points): 76 s on 16 vCPUs (Intel Xeon).", "Our DFT code, HSE06 single point (6 atoms, 128 k-points): 75 s on 16 vCPUs (Intel Xeon).", "Our DFT code, r²SCAN single point with band energies (6 atoms, 180 k-points, bands at 4 k-points): 7 s on 4 vCPUs (AMD EPYC).", "Our DFT code, r²SCAN DFPT Γ-point phonons, permittivity and Born charges with their ground state (6 atoms, 160 k-points, further k-points of its own for the field's response): 35 s on 16 vCPUs (AMD EPYC).", "pydefect, finite-size charge corrections, 15 runs: 2 to 4 s each on 4 vCPUs, summing to 50 s.", "Its runs, timed or not, include those on the perfect crystal, and the semilocal search for the defect's structures."]}}